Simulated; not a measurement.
{"formula": "HgCd3S4", "space_group": "P-43m", "property": "point defect", "of": {"defect": "Li on Hg's site"}, "method": {"name": "DD-RSH-CAM supercell at one k-point, with the atoms held where r²SCAN+rVV10 left them after a search in PBEsol, and corrected for its size", "program": "VASP 6.6.1, with our DFT code for the band gap and the permittivities, and pydefect 0.10.1 for the correction", "known_error": "Four deep acceptors' levels were 0.4 to 1.2 eV deeper than measured."}, "notes": ["Charges from +1 to −1 were calculated, in a supercell of 48 atoms whose images lie 10.2 Å apart. There, at one mean-value k-point, away from Γ, VASP relaxed ten defect structures with PBEsol, and then, with r²SCAN+rVV10, the best at each charge that the defect held. A relaxation stops, often at its first step in the second functional, once it is predicted to gain under 4 meV more in the first or 8 meV in the second, and that gain is counted. One that runs out of steps may have up to 50 meV left. The size correction (after Kumagai and Oba) uses a static permittivity of 11.4.", "VASP then ran DD-RSH-CAM on three of the defect's structures and on the perfect cell, with the atoms held. Those are the states that were stable in r²SCAN or might become so, and the hybrid hasn't tested any other charge. The valence-band top is the perfect cell's highest level, moved by r²SCAN's step from its k-point to the true top, and the gap of 2.1 eV is DD-RSH-CAM's by our DFT code. These values leave out spin–orbit coupling, which hardly changes the ground state's gap. DD-RSH-CAM's share of exact exchange falls from 100% at short range to 16% at long range, which is the inverse of the crystal's electronic permittivity, and is half way between at 0.4 Å.", "This Li has no valence electron left to give once the defect's charge is −1, so at +1 the further holes are on the host's atoms. Only the nearest neighbours are listed, so longer bonds may be left out.", "The remaining notes are on the crystal's structure and ground state.", "Without spin–orbit coupling, a narrow gap in r²SCAN+rVV10 of a compound of Sb, Te, Hg or Tl can be too wide as well as too narrow."], "caution": "Some of these results are doubtful; see the notes after them.", "structure": {"cell": {"a": 5.861}, "sites": [["Hg", "1a", 0, 0, 0], ["Cd", "3c", 0, 0.5, 0.5], ["S", "4e", 0.2518, 0.2518, 0.2518]], "relaxed_in": "r²SCAN+rVV10", "starting_structure": "a calculated one from the Alexandria database"}, "values": {"host_band_gap_eV": 2.11, "stable_charges": [1, -1], "further_charges_may_be_stable": true, "transition_levels": [{"charges": "+1/-1", "above_valence_band_eV": 0.57, "below_conduction_band_eV": 1.54}]}, "ground_state": {"method": "r²SCAN+rVV10", "program": "our DFT code", "energy_above_hull_meV_per_atom": 15, "magnetic_order": "none"}, "notes_on_the_results": {"notes": ["As the Fermi level rises through the gap, the defect's charge goes from +1 to −1. (+1/−1) lies 0.57 eV above the valence-band top and 1.54 eV below the conduction-band bottom. It takes more than one electron at once (negative U), and there the charge 0 lies 0.49 eV higher by a hydrogen-like estimate.", "Counting from the valence-band top, the study from r²SCAN+rVV10's energies, in HSE06's gap of 1.7 eV, has (+1/0) at 0.07 eV; (0/−1) shallow, about 0.082 eV from the valence-band top by a hydrogen-like model. That puts (+1/0) 1.59 eV below HSE06's conduction-band bottom.", "At a charge of −1, it has 4 S at 2.44 Å, where Hg had 4 S at 2.56 Å. At a charge of +1, it has 4 S at 2.31 to 2.43 Å, where Hg had 4 S at 2.56 Å, and lies 0.4 Å off the site, and 2 S atoms have moved 1.1 Å off their sites, and two S have formed a bond of 2.11 Å.", "A charge of 0 came out stable in r²SCAN, and here its energy is only an estimate, so the level that skips it may be false."]}, "run_times": {"this_property": ["Our DFT code, r²SCAN DFPT permittivity and Born charges with their ground state (8 atoms, 108 k-points, 500-point k-mesh for the density and further k-points of its own for the field's response): 65 s on 4 vCPUs (AMD EPYC).", "Our DFT code, RPA@r²SCAN dielectric matrix at one q-point with its ground state (8 atoms, 4 k-points, 840 empty bands, 150 eV screening cutoff): 14 s on 16 vCPUs (AMD EPYC).", "Our DFT code, DD-RSH-CAM single point (8 atoms, 5×5×5 k-mesh): 38 s on 16 vCPUs (AMD EPYC).", "Our DFT code, r²SCAN single point, 2 runs (8 atoms): 5 s (54 k-points) and 10 s (256 k-points) on 4 vCPUs (AMD EPYC).", "Our DFT code, r²SCAN single point with band energies, 3 runs (8 atoms): from 6 s (5×5×5 k-mesh, bands at 4 k-points) to 8 s (54 k-points, bands at 19 k-points) on 4 vCPUs (AMD EPYC), summing to 21 s.", "Our DFT code, HSE06 single point (8 atoms, 5×5×5 k-mesh): 24 s on 16 vCPUs (AMD EPYC).", "Our DFT code, r²SCAN DFPT Γ-point phonons, permittivity and Born charges with their ground state (8 atoms, 108 k-points, 500-point k-mesh for the density and further k-points of its own for the field's response): 48 s on 16 vCPUs (AMD EPYC).", "pydefect, finite-size charge corrections, 16 runs: 2 to 3 s each on 4 vCPUs, summing to 36 s.", "Its runs, timed or not, include those on the perfect crystal, and the semilocal search for the defect's structures."]}}